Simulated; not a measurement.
{"formula": "PmCmV2O8", "space_group": "I-4m2", "property": "refractive index and optical absorption", "method": {"name": "r²SCAN by independent particles, moved to HSE06's gap, without excitons, local fields, phonons or spin–orbit coupling", "program": "our DFT code", "known_error": "We have no test on magnets or with 4f electrons held in the core, and in our tests on 54 other crystals with direct gaps over 1.2 eV, it missed the refractive index measured below the gap by 3% on average."}, "notes": ["Spin–orbit coupling, which is left out, narrows the band gap by an estimated 0.61 eV, and may move the onsets by as much.", "The onsets share the error of HSE06's gap. We have no test on such magnets, and in our tests on four magnetic dioxides of actinides HSE06 missed the measured gap by 0.3 eV on average.", "The remaining notes are on the crystal's structure and ground state.", "Nearly all the compounds of Cm from which the hull is built are copies of like elements' compounds, so a missing competing phase is likelier than usual.", "Pm is calculated as trivalent, with its 4f electrons held in the core, so their moment and levels are left out. Its PAW file is pslibrary's, regenerated with an added f projector that was set by agreement with VASP.", "The gap in r²SCAN is usually too narrow, but the 4f levels that are left out, above all Pr's and Tb's, can really lie inside a wide gap, and make the real one narrower still.", "With spin–orbit coupling a gap in r²SCAN is usually too narrow, so it needn't be nearer the real one than the gap without.", "The ground state's values with spin–orbit coupling are our DFT code's without it, plus the changes that VASP finds in r²SCAN, since our DFT code can't add it with our PAW files that hold 4f electrons in the core.", "r²SCAN can choose the wrong magnetic order, or give one to a crystal that really has none."], "caution": "The crystal's structure or ground state is in some doubt; see the notes after the results.", "values": {"refractive_index_at_long_wavelengths": 2.02, "electronic_permittivity": 4.1, "refractive_index_at_589_nm": 2.07, "refractive_index_at_589_nm_by_polarisation": {"across c": 2.02, "along c": 2.18}, "birefringence_at_long_wavelengths": 0.15, "birefringence_at_589_nm": 0.161, "abbe_number": 30, "onset_of_direct_absorption_at_1_per_μm_eV": 4.47, "onset_above_band_gap_eV": 0.34, "onset_of_direct_absorption_at_10_per_μm_eV": 5.04, "direct_absorption_at_589_nm_per_μm": 0, "efficiency_of_an_ideal_solar_cell_0.5_μm_thick_by_direct_absorption_percent": 0.0}, "structure": {"cell": {"a": 7.307, "c": 6.408}, "sites": [["Pm", "2a", 0, 0, 0], ["Cm", "2c", 0, 0.5, 0.25], ["V", "2b", 0, 0, 0.5], ["V", "2d", 0, 0.5, 0.75], ["O", "8i", 0.1806, 0, 0.6697], ["O", "8i", 0.3193, 0, 0.0807]], "relaxed_in": "r²SCAN", "starting_structure": "a guess, made by putting other elements into another crystal's structure, with its cell estimated from like compounds, by learned potentials and a fit to DFT's volumes"}, "ground_state": {"method": "r²SCAN", "program": "our DFT code", "energy_above_hull_meV_per_atom": 0, "magnetic_order_without_4f_moments": "ferromagnetic", "kind_of_order_is_decided_in_this_method": false}, "notes_on_the_results": {"notes": ["Every transition is moved up by 1.53 eV, which makes the least direct gap 4.13 eV, as in HSE06. That is also its band gap.", "The transition across r²SCAN's least direct gap, at Γ, is weak: its Kane energy 2|p|²/m is 0.21 eV, as a mean over polarisations (0.31 across c and 0.00 along c). That is summed over the 2 transitions within about 0.03 eV of the lowest. The first transition at that point whose mean Kane energy is 1 eV or more lies 1.21 eV higher.", "Direct absorption that is under 1 per μm, but can still matter in a thick piece, begins at the least direct gap of 4.13 eV.", "The polarisations' onsets lie close together: their spread, from where one reaches 1 per μm to where all do, is 0.06 eV.", "Up to 11 eV, the mean ε₂, smoothed by 0.1 eV, has 5 peaks, of which the lowest in energy and the most prominent are 2.1 at 5.2 eV, 5.0 at 6.1 eV, 4.8 at 6.8 eV and 6.3 at 9.1 eV.", "In a magnet one shift for all transitions is crude, and those within an ion's own shell, which colour many such crystals, are missing. If p, d or f levels of Cm form a band edge, spin–orbit coupling mixes them, which can brighten a weak or forbidden transition, though not one that parity forbids. The 4f electrons of Pm are held in the core, so every transition from or to them is missing, and the real crystal can absorb light below these onsets. r²SCAN misplaces the f levels of Cm, so the transitions from or to them are unreliable.", "The remaining notes are on the crystal's structure and ground state.", "The magnetic order is undecided, since the lowest states are too close to rank with confidence.", "The gap depends on the order: in r²SCAN and on the same k-points, another state, with opposed spins and no net moment, has a gap that is 0.13 eV wider.", "The ground state's band edges weren't searched for again with spin–orbit coupling, so its gap with that may be too wide."]}, "run_times": {"this_property": ["Our DFT code, HSE06 single point with band energies (12 atoms, 45 k-points, bands at 4 k-points, spin-polarised): 3.2 min on 16 vCPUs (Intel Xeon).", "Our DFT code, r²SCAN single point with independent-particle optics, 2 runs (12 atoms, 256 k-points, spin-polarised): 92 s (1 k-point for the optics, 47 empty bands) and 6.3 min (64 empty bands, k·p interpolation between the k-points) on 4 vCPUs (Intel Xeon).", "Together these used 83 vCPU-minutes."]}}